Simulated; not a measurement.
{"formula": "ZnCrO4", "space_group": "Cmcm", "property": "Seebeck coefficient against doping and temperature", "of": {"carriers": "electrons"}, "method": {"name": "Boltzmann equation at a constant relaxation time, on HSE06's bands with spin–orbit coupling, as our own script fitted them to its levels and r²SCAN's", "program": "The DFT code and BoltzTraP2 26.3.1", "known_error": "In our only tests with gaps over 1 eV in r²SCAN, on three oxides and TiCoSb, whose gaps reach 2.2 eV, it fell short of all 14 measured coefficients, typically by a third."}, "notes": ["BoltzTraP2 interpolated the bands from 101 k-points that symmetry leaves distinct, and misses further points near the edges by about 1 meV.", "Each mass is that of one parabolic band with as many electrons and the same conductivity or Seebeck coefficient.", "The values without an axis are for grains of all orientations side by side.", "While one sign of carrier conducts, the coefficient depends on how the relaxation time changes with energy, and not on its length. The second set of values has scattering in proportion to the density of states, which in doped crystals missed measurements by more, nearly always falling short, and sometimes had the wrong sign.", "Doping only moves the Fermi level in the static crystal's bands, which is crude at 10²¹ per cm³. Phonon drag and polarons are left out, and whether the crystal can be so doped or so heated isn't calculated.", "The remaining notes are on the crystal's structure and ground state.", "The gap in r²SCAN is typically 20 to 30% too narrow, by our tests."], "structure": {"cell": {"a": 5.503, "b": 8.281, "c": 6.279}, "sites": [["Zn", "4a", 0, 0, 0], ["Cr", "4c", 0, 0.3587, 0.25], ["O", "8f", 0, 0.2461, 0.0412], ["O", "8g", 0.2481, 0.974, 0.25]], "relaxed_in": "r²SCAN", "starting_structure": "a calculated one from the Materials Project"}, "values": {"net_doping_per_cm3": [1e+18, 1e+19, 1e+20, 1e+21], "seebeck_coefficient_microvolt_per_K": {"300 K": [-620, -423, -233, -99], "600 K": [-734, -536, -341, -167], "900 K": [-794, -596, -398, -210]}, "seebeck_coefficient_with_scattering_by_density_of_states_microvolt_per_K": {"300 K": [-556, -359, -171, -37], "600 K": [-652, -453, -258, -88], "900 K": [-713, -514, -318, -132]}, "seebeck_coefficient_by_axis_microvolt_per_K": {"a": {"300 K": [-656, -459, -271, -138], "600 K": [-785, -587, -391, -204], "900 K": [-830, -632, -433, -237]}, "b": {"300 K": [-613, -415, -225, -82], "600 K": [-711, -513, -317, -139], "900 K": [-768, -569, -372, -184]}, "c": {"300 K": [-617, -420, -230, -100], "600 K": [-737, -539, -344, -174], "900 K": [-800, -602, -405, -217]}}, "conductivity_over_relaxation_time_1e18_per_ohm_m_s": {"300 K": [0.012, 0.12, 1.2, 11], "600 K": [0.011, 0.11, 1.1, 9.7], "900 K": [0.0087, 0.086, 0.86, 7.9]}, "conductivity_over_relaxation_time_by_axis_1e18_per_ohm_m_s": {"a": {"300 K": [0.0049, 0.049, 0.51, 6.7], "600 K": [0.0062, 0.062, 0.63, 6.9], "900 K": [0.0061, 0.061, 0.62, 6.2]}, "b": {"300 K": [0.019, 0.19, 1.9, 15], "600 K": [0.015, 0.15, 1.4, 12], "900 K": [0.01, 0.1, 1.0, 8.8]}, "c": {"300 K": [0.013, 0.13, 1.3, 11], "600 K": [0.011, 0.11, 1.1, 10], "900 K": [0.0094, 0.094, 0.93, 8.6]}}, "fermi_level_above_the_conduction_band_bottom_eV": {"300 K": [-0.12, -0.06, 0.01, 0.12], "600 K": [-0.31, -0.19, -0.06, 0.08], "900 K": [-0.52, -0.35, -0.17, 0.03]}, "conductivity_mass_in_electron_masses": {"300 K": [2.3, 2.3, 2.3, 2.6], "600 K": [2.6, 2.6, 2.7, 2.9], "900 K": [3.3, 3.3, 3.3, 3.6]}, "seebeck_mass_in_electron_masses": {"300 K": [2.7, 2.7, 2.7, 3.6], "600 K": [3.2, 3.2, 3.3, 3.6], "900 K": [3.4, 3.4, 3.4, 3.5]}, "highest_power_factor_over_relaxation_time_1e10_W_per_m_K2_s": {"300 K": 11, "600 K": 27, "900 K": 35}, "doping_at_that_power_factor_per_cm3": {"300 K": 1e+21, "600 K": 1e+21, "900 K": 1e+21}, "seebeck_coefficient_at_that_power_factor_microvolt_per_K": {"300 K": -99, "600 K": -167, "900 K": -210}, "with_a_coefficient_of_at_least_100_microvolt_per_K": {"highest_power_factor_over_relaxation_time_1e10_W_per_m_K2_s": {"300 K": 11}, "doping_at_that_power_factor_per_cm3": {"300 K": 1e+21}, "seebeck_coefficient_at_that_power_factor_microvolt_per_K": {"300 K": -101}}, "gap_of_these_bands_eV": 3.38}, "ground_state": {"method": "r²SCAN", "program": "dft", "energy_above_hull_meV_per_atom": 0, "magnetic_order": "none"}, "notes_on_the_results": {"notes": ["The bands are r²SCAN's, corrected by a fit to HSE06's own levels at 42 k-points. Near the edges the fit misses a point that is left out of it by about 8 meV, on average.", "The bands have a gap of 3.38 eV, against a gap of 2.23 eV in r²SCAN with spin–orbit coupling.", "Within 0.3 eV of their bottom, the conduction bands have minima at the zone-boundary point k = (0, 1, 0) (one valley), at Γ (one valley, 0.10 eV higher) and at a point near k = (0, 0.64, 0) (2 valleys, 0.24 eV higher). Here k is in the reciprocal axes of the conventional cell. Valleys with a barrier of under 15 meV between them count as one.", "The highest power factor is sought among the dopings of 10¹⁷ to 10²¹ per cm³ that give the coefficient the carriers' own sign, and leave the Fermi level within 0.5 eV of the gap. At 300, 600 and 900 K it is still rising at one of those limits. At 300 K its coefficient is under 100 μV/K in size, so the carriers' own conduction of heat would leave a poor thermoelectric."]}, "run_times": {"this_property": ["r²SCAN+SOC single point with band energies, 3 runs (12 atoms, 60 k-points): from 8 s (bands at 12 k-points) to 14 s (bands at 60 k-points) on 16 vCPUs (AMD EPYC), summing to 35 s.", "r²SCAN+SOC single point with band energies (12 atoms, 60 k-points, bands at 6 k-points): 15 s on 4 vCPUs (AMD EPYC).", "Gaussian-process model of a hybrid's correction to the bands, 3 runs: 1 to 2 s each on 4 vCPUs (AMD EPYC), summing to 4 s.", "HSE06+SOC single point with band energies, 2 runs (12 atoms, 36 k-points, light settings): 43 s (bands at 12 k-points) and 60 s (bands at 18 k-points) on 16 vCPUs (AMD EPYC).", "BoltzTraP2, band interpolation and Boltzmann transport (12 atoms, 10 bands, 101 irreducible k-points): 5 s on 4 vCPUs (AMD EPYC).", "BoltzTraP2, band interpolation and search for valleys (12 atoms, 10 bands, 101 irreducible k-points): 2 s on 4 vCPUs (AMD EPYC).", "Together these used 39 vCPU-minutes."]}}